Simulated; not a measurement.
{"formula": "YScMg", "space_group": "Cmcm", "property": "plasma frequency and Fermi velocity", "method": {"name": "r²SCAN", "program": "The DFT code and BoltzTraP2 26.3.1", "known_error": "In our tests on 28 metals, its plasma frequencies missed the measured ones by 13% in the median and were mostly too high, most of all in the magnets Fe and FeSn, at 1.7 and 2.6 times the measured."}, "notes": ["BoltzTraP2 interpolated the bands from 239 irreducible k-points. The sums over the Fermi surface are at 300 K, without spin–orbit coupling. The plasma frequency is Drude's, unscreened. All electrons are taken to have one mean free path λ, which isn't calculated. Correlations that make electrons heavier are left out.", "These are the figures of the magnetic order that is given, and can change much with that order."], "caution": "The crystal's structure or ground state is in some doubt; see the notes after the results.", "values": {"plasma_frequency_eV": 2.66, "rms_fermi_velocity_1e5_m_per_s": 3.04, "resistivity_times_mean_free_path_1e-16_ohm_m2": 22.8, "lowest_plasma_frequency_eV": 1.67, "highest_plasma_frequency_eV": 3.21, "resistivity_times_mean_free_path_along_best_axis_1e-16_ohm_m2": 16.0, "resistivity_times_mean_free_path_along_worst_axis_1e-16_ohm_m2": 47.9, "spin_polarisation_of_current_percent": -4}, "structure": {"cell": {"a": 3.535, "b": 16.68, "c": 5.445}, "sites": [["Y", "4c", 0, 0.096, 0.25], ["Sc", "4c", 0, 0.7715, 0.25], ["Mg", "4c", 0, 0.4288, 0.25]], "relaxed_in": "r²SCAN", "starting_structure": "a calculated one from the Alexandria database"}, "ground_state": {"method": "r²SCAN", "program": "dft", "energy_above_hull_meV_per_atom": 35, "magnetic_order": "ferromagnetic"}, "notes_on_the_results": {"notes": ["The plasma frequency is 3.21 eV along c, 2.86 along a and 1.67 along b, with a root mean square of 2.66.", "The resistivity times λ is 16.0 × 10⁻¹⁶ Ω m² along c, 20.6 along a and 47.9 along b, with a harmonic mean of 22.8.", "The mean plasma frequency is 1.84 eV for the majority spin and 1.92 eV for the minority spin, which add in squares. In these sums the two spins have 0.37 and 0.42 states per eV and atom, with root-mean-square velocities of 3.06 and 3.02 × 10⁵ m/s. With one relaxation time, the current's spin polarisation is 4%, in favour of the minority spin.", "The remaining notes are on the crystal's structure and ground state.", "DFT often gives a metal weak moments that the real one lacks, so this one's may not be real."]}, "run_times": {"this_property": ["r²SCAN single point with band energies, 3 runs (6 atoms, 560 k-points, spin-polarised): from 10 s (bands at 239 k-points) to 31 s (bands at 96 k-points) on 16 vCPUs, summing to 51 s.", "BoltzTraP2, band interpolation and Boltzmann transport, 2 runs (6 atoms, 12 bands): 6 s (96 irreducible k-points) and 6 s (239 irreducible k-points) on 4 vCPUs (Intel Xeon).", "Together these used 14 vCPU-minutes."]}}